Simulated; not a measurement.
{"molecule": "ScCl", "what": "How scandium monochloride ionises, takes up an electron and breaks into ions, in the gas", "formula": "ClSc", "about": "Each species is calculated as one molecule in vacuum, in its lowest form found. Molecules are chosen to fill series, and some have never been made.", "series": ["The ions of MCl, in the gas", "The ions of ScX, in the gas", "The ions of ScClₙ, in the gas", "Ions by the loss of Cl from MCl, in the gas", "Ions by the loss of X from ScX, in the gas", "Ions by the loss of Cl from ScClₙ, in the gas"], "method": {"program": "PySCF 2.15.1, with density fitting. Our own code converges most of its orbitals, by direct minimisation, moves the atoms, and does some of its sums in a faster order.", "structures": "Relaxed in ωB97X-D3(BJ) and def2-TZVP (def2-SVP on C and H past 12 atoms), with core potentials beyond Kr, and with diffuse s and p functions for an anion. Differences of its forces gave the harmonic vibrations. Hirshfeld's charges and spins rest on spherical, spin-restricted Hartree–Fock atoms in their ground configurations, with fractional fillings.", "search": "A neutral's shapes, conformers and spins were searched with the learned potential OrbMol-v2, and then with DFT. Each ion was relaxed in its likely spins, first in def2-SVP, from the neutral's structure, from forms that the potential proposed and, with up to 8 atoms, from stretched and bent ones. It's the lowest form that any start reached, even if its bonds changed. Other isomers weren't searched for, and may lie lower.", "energies": "Differences of single points on those structures, with all electrons and scalar relativity (X2C), in x2c-TZVPPall with diffuse s, p and d functions (on H, x2c-TZVPall with a diffuse s). Each electronic state is the lowest found in ωB97X-D3(BJ), and the other methods start from it. Open shells are unrestricted, and so is a singlet where that was found to lower it. The main method is ωB97M-V, whose VV10 term is added after convergence, and B2GP-PLYP is a double hybrid. Each species has the spin that is lowest in ωB97M-V, unless all three other functionals put another lower. PBE0, and r²SCAN more so, tend to spread a hole or an extra electron too widely, which makes such ions too stable. An anion counts only if it holds its electron, in ωB97M-V and at its own structure, since the energy of one that doesn't depends on the basis.", "CCSD(T)": "On BHandHLYP's determinant of the same state, in x2c-QZVPPall with diffuse s to f functions (on H, x2c-TZVPPall with diffuse s and p). The empty orbitals are cut to the natural ones with fillings over about 10⁻⁴, and MP2 adds the rest. The valence is correlated, with the outer core of groups 1 to 12 and the filled d shell of groups 13 and 14. It isn't extrapolated to a complete basis.", "shared_terms": "Every method's value includes the same spin–orbit shift, from two-component X2C with Boettger's screening, in a split-valence basis, with 30% exact and 70% non-collinear Slater exchange, whose spin part is scaled where a transition metal's spin would otherwise change. In tests that scaling itself lowered a state by up to 0.14 eV (2% of an ionisation energy), and which states had it isn't recorded. The shift can also miss much of a degenerate level's lowering, which matters most in small radicals of heavy metals. Adiabatic values and thresholds are for 0 K, with the same unscaled zero-point energies. Vertical ones have none. An affinity is positive where the anion lies below the neutral.", "neutrals_whose_search_was_refined_in_PBE0-D3(BJ)_in_dft": ["ScCl"]}, "checks_against_measurements": ["On 24 measured vertical ionisation energies of transition metals' compounds (d⁰ and d¹⁰ halides and oxides, metallocenes and two carbonyls), ωB97M-V is off by a mean of 0.22 eV (2.3%), which passes the limit of 5% that was set beforehand, as do its trends. It had no case like this one, so this counts as unchecked.", "On 23 measured adiabatic ionisation energies of transition metals' compounds (small oxides, carbonyls, Cp compounds and three monofluorides), ωB97M-V is off by a mean of 0.22 eV (2.9%), which passes the limit of 5% that was set beforehand, as do its trends. It had no case like this one, so this counts as unchecked.", "On 36 measured adiabatic electron affinities of transition metals' compounds (mostly oxides and carbonyls, with only two halides), ωB97M-V is off by a mean of 0.20 eV (9.8%), which passes the limit of 12% that was set beforehand, as do its trends. It had no case like this one, so this counts as unchecked.", "On 14 measured vertical detachment energies (two thirds of them of metal halides' closed-shell anions), ωB97M-V is off by a mean of 0.13 eV (2.7%), but that is too few to judge. It gave no value for 1 more. Its mean signed error is -2.0%, and its largest is 0.22 eV. Its differences between related molecules are 17% off, and 5 of the 5 that are clearly not zero have the right sign. The other methods' mean errors are PBE0-D3(BJ) 11.1% on 14, r²SCAN-D4 15.0% on 14, B2GP-PLYP-D3(BJ) 5.4% on 14, CCSD(T) 1.2% on 14.", "On 16 measured thresholds of dissociative ionisation (of halomethanes, three hydrides and three carbonyls), ωB97M-V is off by a mean of 0.25 eV (2.1%), which passes the limit of 3% that was set beforehand, as do its trends. It had no case like this one, so this counts as unchecked.", "Vertical affinities and the other thresholds have no check of their own."], "check_of_the_search": "120 of these molecules, of up to 25 atoms, were drawn at random and calculated again from other starts, with twice the search. Of 63 main-group ones, 59 kept their ionisation energies and adiabatic affinity within 0.05 eV (about 0.5% of an ionisation energy), and in 1 a value changed by over 0.2 eV or only one search found the ion. Of 57 with a transition metal, 54 kept their ionisation energies and adiabatic affinity within 0.05 eV (about 0.5% of an ionisation energy), and in none a value changed by over 0.2 eV or only one search found the ion.", "check_in_a_second_code": "Psi4 1.11 repeated ωB97M-V's single points for 56 small molecules drawn at random, from its own first guess and with no search for the electronic state. Of 99 adiabatic ionisation energies and affinities, 88 agree within 0.02 eV (about 0.2% of an ionisation energy, or 1% of an affinity), and 9 differ by over 0.1 eV. In 8 of those Psi4's total energies are the higher, as they would be if it stopped in a higher state. The median difference is 0.3 meV. ", "doubts": ["Some of these results are doubtful; see the notes after them."], "ionisation": {"vertical_ionisation_energy": {"eV": {"ωB97M-V": 6.47, "PBE0-D3(BJ)": 6.43, "r²SCAN-D4": 6.49, "B2GP-PLYP-D3(BJ)": 6.51, "CCSD(T)": 6.68}, "agreement": "They agree on its sign, and span 0.25 eV (4% of ωB97M-V's).", "of_which_eV": {"spin–orbit": 0.0}}, "adiabatic_ionisation_energy": {"eV": {"ωB97M-V": 6.47, "PBE0-D3(BJ)": 6.42, "r²SCAN-D4": 6.5, "B2GP-PLYP-D3(BJ)": 6.51, "CCSD(T)": 6.68}, "agreement": "They agree on its sign, and span 0.26 eV (4% of ωB97M-V's).", "of_which_eV": {"zero-point": 0.0, "spin–orbit": 0.0}}, "the_ion's_relaxation_from_the_neutral's_structure_in_ωB97M-V_eV": -0.01, "the_orbital_that_is_emptied_in_ωB97M-V": {"percent_on": {"Sc 4s": 64, "Sc 3d": 24, "beyond the free atoms' filled and partly filled shells": 12}, "rms_radius_Å": 1.8, "note": "One of the two states is a broken-symmetry singlet, which can make this orbital too local.", "without_that_electron_it_is_a": "doublet"}}, "attachment": {"vertical_electron_affinity": {"eV": {"ωB97M-V": 0.96, "PBE0-D3(BJ)": 1.04, "r²SCAN-D4": 0.94, "B2GP-PLYP-D3(BJ)": 0.98, "CCSD(T)": 1.03}, "agreement": "They agree on its sign, and span 0.10 eV (10% of ωB97M-V's).", "of_which_eV": {"spin–orbit": 0.0}}, "adiabatic_electron_affinity": {"eV": {"ωB97M-V": 1.1, "PBE0-D3(BJ)": 1.14, "r²SCAN-D4": 1.02, "B2GP-PLYP-D3(BJ)": 1.12, "CCSD(T)": 1.16}, "agreement": "They agree on its sign, and span 0.14 eV (13% of ωB97M-V's).", "of_which_eV": {"zero-point": 0.01, "spin–orbit": 0.0}}, "anion's_vertical_detachment_energy": {"eV": {"ωB97M-V": 1.23, "PBE0-D3(BJ)": 1.11, "r²SCAN-D4": 1.03, "B2GP-PLYP-D3(BJ)": 1.18, "CCSD(T)": 1.38}, "agreement": "They agree on its sign, and span 0.35 eV (28% of ωB97M-V's).", "of_which_eV": {"spin–orbit": 0.0}}, "the_ion's_relaxation_from_the_neutral's_structure_in_ωB97M-V_eV": -0.13, "the_extra_electron's_orbital_in_the_relaxed_anion_in_ωB97M-V": {"percent_on": {"Sc 4s": 79, "beyond the free atoms' filled and partly filled shells": 15}, "rms_radius_Å": 2.6, "without_that_electron_it_is_a": "triplet"}}, "breaking": {"a_threshold_is": "The least energy that an electron has to bring, for two parts at rest in their lowest forms. An ion can appear later than that, since no barrier or rate of breaking is calculated, and attachment happens only at the molecule's resonances, which aren't calculated either. A negative threshold means that the step gives out energy. To break a bond into neutrals or an ion pair, an electron usually has to excite the molecule first, which can take several eV more than the energy given. Only the breaks that are listed were calculated, and another, such as one within a ligand or the loss of H2 or HX, may need less.", "breaks": [{"parts": [{"species": "Sc", "name": "scandium atom", "spins": {"Sc": "doublet", "Sc⁺": "triplet"}, "in_ωB97M-V_eV": {"adiabatic ionisation energy": 6.47}, "notes": ["The lowest form found of Sc⁻ doesn't hold its electron in ωB97M-V."]}, {"species": "Cl", "name": "chlorine atom", "spins": {"Cl": "doublet", "Cl⁺": "triplet", "Cl⁻": "singlet"}, "in_ωB97M-V_eV": {"adiabatic ionisation energy": 12.99, "adiabatic electron affinity": 3.59}}], "thresholds": [{"bond dissociation energy at 0 K": "ScCl → Sc + Cl", "eV": {"ωB97M-V": 4.52, "PBE0-D3(BJ)": 4.64, "r²SCAN-D4": 4.95, "B2GP-PLYP-D3(BJ)": 4.48, "CCSD(T)": 4.53}, "agreement": "They agree on its sign, and span 0.47 eV (10% of ωB97M-V's).", "of_which_eV": {"zero-point": -0.03, "spin–orbit": -0.04}}, {"dissociative ionisation": "e⁻ + ScCl → Sc⁺ + Cl + 2 e⁻", "eV": {"ωB97M-V": 10.99, "PBE0-D3(BJ)": 10.98, "r²SCAN-D4": 11.08, "B2GP-PLYP-D3(BJ)": 10.95, "CCSD(T)": 11.09}, "agreement": "They agree on its sign, and span 0.14 eV (1% of ωB97M-V's).", "of_which_eV": {"zero-point": -0.03, "spin–orbit": -0.04}, "dissociation_energy_of_ScCl⁺_into_these_in_ωB97M-V_eV": 4.52}, {"dissociative ionisation": "e⁻ + ScCl → Sc + Cl⁺ + 2 e⁻", "eV": {"ωB97M-V": 17.51, "PBE0-D3(BJ)": 17.62, "r²SCAN-D4": 17.98, "B2GP-PLYP-D3(BJ)": 17.36, "CCSD(T)": 17.44}, "agreement": "They agree on its sign, and span 0.62 eV (4% of ωB97M-V's).", "of_which_eV": {"zero-point": -0.03, "spin–orbit": -0.01}, "dissociation_energy_of_ScCl⁺_into_these_in_ωB97M-V_eV": 11.04}, {"dissociative attachment": "e⁻ + ScCl → Sc + Cl⁻", "eV": {"ωB97M-V": 0.93, "PBE0-D3(BJ)": 1.12, "r²SCAN-D4": 1.38, "B2GP-PLYP-D3(BJ)": 0.97, "CCSD(T)": 1.01}, "agreement": "They agree on its sign, and span 0.45 eV (48% of ωB97M-V's).", "of_which_eV": {"zero-point": -0.03, "spin–orbit": 0.0}, "dissociation_energy_of_ScCl⁻_into_these_in_ωB97M-V_eV": 2.03}, {"ion pair": "e⁻ + ScCl → Sc⁺ + Cl⁻ + e⁻", "eV": {"ωB97M-V": 7.41, "PBE0-D3(BJ)": 7.46, "r²SCAN-D4": 7.51, "B2GP-PLYP-D3(BJ)": 7.44, "CCSD(T)": 7.57}, "agreement": "They agree on its sign, and span 0.16 eV (2% of ωB97M-V's).", "of_which_eV": {"zero-point": -0.03, "spin–orbit": 0.0}}]}], "notes": ["In ωB97M-V the lowest dissociative ionisation here is e⁻ + ScCl → Sc⁺ + Cl + 2 e⁻, at 10.99 eV. It's the lowest in the other methods too."]}, "structures": [{"species": "ScCl", "spin": "singlet", "⟨S²⟩_in_ωB97M-V": 0.41, "spins_relaxed": ["singlet", "triplet"], "electronic_energies_of_other_low_spins_over_this_one_eV": {"triplet": {"ωB97M-V": 0.09, "PBE0-D3(BJ)": -0.09, "r²SCAN-D4": -0.06, "B2GP-PLYP-D3(BJ)": 0.03}}, "in_ωB97X-D3(BJ)": {"parts": [{"part": "Sc", "count": 1, "Hirshfeld_charge_e": 0.28, "Hirshfeld_spin": 0.0}, {"part": "Cl", "count": 1, "distances_Å": {"Sc–Cl": 2.26}, "Hirshfeld_charge_e": -0.28, "Hirshfeld_spin": 0.0}], "zero_point_energy_eV": 0.026, "harmonic_wavenumbers_cm⁻¹": "423", "atoms_Å": "Sc 0.000 0.000 0.000; Cl 0.051 0.834 2.100"}}, {"species": "ScCl⁺", "spin": "doublet", "⟨S²⟩_in_ωB97M-V": 0.75, "starts_relaxed": {"by DFT": 4}, "in_ωB97X-D3(BJ)": {"parts": [{"part": "Sc", "count": 1, "Hirshfeld_charge_e": 1.16, "Hirshfeld_spin": 1.0}, {"part": "Cl", "count": 1, "distances_Å": {"Sc–Cl": 2.222}, "Hirshfeld_charge_e": -0.16, "Hirshfeld_spin": 0.0}], "zero_point_energy_eV": 0.03, "harmonic_wavenumbers_cm⁻¹": "491", "atoms_Å": "Sc 0.000 0.000 0.000; Cl -0.010 0.780 2.081"}}, {"species": "ScCl⁻", "spin": "doublet", "⟨S²⟩_in_ωB97M-V": 0.76, "spins_relaxed": ["doublet", "quartet"], "starts_relaxed": {"by DFT": 5}, "in_ωB97X-D3(BJ)": {"parts": [{"part": "Sc", "count": 1, "Hirshfeld_charge_e": -0.57, "Hirshfeld_spin": 0.99}, {"part": "Cl", "count": 1, "distances_Å": {"Sc–Cl": 2.422}, "Hirshfeld_charge_e": -0.43, "Hirshfeld_spin": 0.01}], "zero_point_energy_eV": 0.02, "harmonic_wavenumbers_cm⁻¹": "320", "atoms_Å": "Sc 0.000 0.000 0.000; Cl -0.030 0.887 2.253"}}], "notes_on_the_results": {"doubts": ["The methods disagree on the spin of ScCl: the triplet is lower in PBE0-D3(BJ) and r²SCAN-D4, by up to 0.09 eV. The relaxed ScCl is taken as the singlet in every method.", "In ωB97M-V, ScCl is a mixture of spins (⟨S²⟩ is 0.41, against 0.00 for a pure singlet), and no energy is corrected for that.", "In r²SCAN-D4, Sc⁺ slid away from the electronic state that it started in.", "The lowest state of ScCl⁺ at the neutral's structure differs from the neutral's by more than one electron's orbital, so a spectrum's first strong band may be another's."]}, "run_times": ["ωB97X-D3(BJ) relaxations of a neutral species, with its vibrations, and its single points in four functionals and with spin–orbit coupling, and its ions at that structure, its Hartree–Fock orbitals and its dipole in small fields, in PySCF, 3 runs (1 to 2 atoms): 20 to 250 s each on 4 vCPUs (AMD EPYC).", "CCSD(T) in a quadruple-zeta basis, in PySCF, 8 runs (1 to 2 atoms): 6 to 129 s each on 4 vCPUs (AMD EPYC).", "ωB97X-D3(BJ) relaxations of a cation, with its vibrations, and its single points in four functionals and with spin–orbit coupling, in PySCF, 3 runs (1 to 2 atoms): 14 to 85 s each on 4 vCPUs (AMD EPYC).", "ωB97X-D3(BJ) relaxations of an anion, with its vibrations, and its single points in four functionals and with spin–orbit coupling, in PySCF, 2 runs (1 to 2 atoms): 13 to 158 s each on 4 vCPUs (AMD EPYC).", "ωB97X-D3(BJ) relaxations of an anion, in PySCF (1 atoms): 58 s on 4 vCPUs (Intel Xeon).", "a repeat of two charges' ωB97M-V single points, for the orbital between them, in PySCF, 2 runs (2 atoms): 17 to 23 s each on 4 vCPUs (AMD EPYC)."]}